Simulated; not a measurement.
{"formula": "LiAl3", "space_group": "Pm-3m", "property": "relaxed structure and ground state", "method": {"name": "r²SCANh", "program": "dft", "in_general": "The crystal is relaxed with density functional theory in a plane-wave PAW code, using r²SCANh, a hybrid of r²SCAN with a tenth of exact exchange, with spin. DFT starts from a learned potential's guess (PET-MAD or PET-OMat) where that lies near the starting structure, and from the starting structure too where the guess goes far. A few collinear magnetic orders are tried wherever a moment survives, and the relaxation keeps the starting symmetry unless such an order lowers it. All this is at 0 K, for perfectly ordered crystals, without zero-point energy, spin–orbit coupling, a Hubbard U or long-range dispersion forces. Here r²SCAN relaxes each crystal first and searches its magnetic orders. r²SCANh then relaxes it again on a coarser k-mesh, and its energy is corrected to the usual mesh by the change that r²SCAN shows between the two. That leaves an error of about 2 meV per atom in an insulator, and up to 20 in a metal. Where both functionals give a crystal no moments and a gap of over 0.15 eV, and r²SCAN shows that the coarser mesh displaces its structure, that is corrected in the same way."}, "notes": ["r²SCANh began from r²SCAN's result, and ran on a coarser k-mesh. Its energy is corrected to the usual mesh by the change that r²SCAN shows between the two, which in a metal leaves it uncertain by 5 to 20 meV per atom."], "structure": {"cell": {"a": 4}, "sites": [["Li", "1a", 0, 0, 0], ["Al", "3c", 0, 0.5, 0.5]], "relaxed_in": "r²SCANh", "starting_structure": "a calculated one from the Materials Project", "before_relaxation": {"space_group": "Pm-3m", "cell": {"a": 3.996}, "sites": [["Li", "1a", 0, 0, 0], ["Al", "3c", 0, 0.5, 0.5]]}}, "values": {"volume_Å3_per_atom": 16.01, "density_g_per_cm3": 2.28, "formation_energy_eV_per_atom": -0.086, "band_gap_eV": 0.0, "magnetic_order": "none"}, "notes_on_the_results": {"notes": ["Relaxed LiAl₃: space group Pm-3m, 4 atoms in the primitive cell, 16.01 Å³ per atom, 2.28 g/cm³", "Neighbours: Li has 12 Al at 2.83 Å [cuboctahedron]. Al has 4 Li at 2.83 Å and 8 Al at 2.83 Å [cuboctahedron].", "Formation energy: −0.086 eV per atom, from bcc Li (space group Im-3m) and fcc Al (space group Fm-3m).", "Magnetism: no moments.", "r²SCAN had relaxed the crystal to 16.01 Å³ per atom.", "Band gap (r²SCANh): none, so it is a metal."]}, "run_times": {"this_calculation": ["r²SCAN single point, 5 runs (4 atoms): from 3 s (128 k-points, spin-polarised) to 5 s (3,456 k-points) on 4 vCPUs, summing to 20 s.", "r²SCAN relaxation, 2 runs (4 atoms): 7 s (3,456 k-points, 4 steps) and 8 s (686 k-points, 3 steps) on 4 vCPUs (Intel Xeon).", "r²SCANh relaxation (4 atoms, 500 k-points, 2 steps): 13 s on 16 vCPUs (AMD EPYC).", "Together these used 5.8 vCPU-minutes."]}}